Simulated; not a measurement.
{"material": "amorphous SiO₂/largely crystalline HfO₂ with an oxide layer of 75% Ta and 25% Ga", "family": "dipole layers between amorphous silica and largely crystalline hafnia", "design": {"dopant": "Ga", "codopant": "Ta", "share": 75}, "added_cations_1e14_per_cm2": {"Ga": 1.81, "Ta": 5.44}, "method": "Learned potentials made this structure. NEP89 quenched the two films, and PET-MAD relaxed them, and then, with every mass set to 25 u, melted the middle of the stack at 5000 K, held it at 3200 K for 4.5 ps, cooled it to 1400 K in 9 ps and then to 100 K, and relaxed it. r²SCAN at 500 eV (PAW, Γ point, dipole correction) then relaxed it for up to 12 steps, towards 0.12 eV/Å. Atoms tagged 0 stayed where the potentials put them, and those tagged 2 moved as one body. The undoped stacks' and crystalline oxides' values were calculated beforehand in the DFT code, with the same PAW files. A threshold shift is the vacuum step of a blank, which is the same stack with a layer of HfO₂, less this stack's.", "check_against_measurements": "This method missed its check: for six elements, differences between mean shifts were 0.32 V off, where 0.25 was allowed and predicting no change gives 0.44. That supports a large change's direction, and not its size. The other quantities are unchecked. No measured shift was compared for Ga.", "limits": "There is no silicon channel, gate metal or fixed charge, and the layer was put at the interface by hand. The potentials have no explicit long-range electrostatics. PET-MAD's energies favour large dipoles more than r²SCAN's do, so it probably exaggerates differences between layers. The slab's free faces can set its gap. The melt's height is fixed by an assumed volume for each oxide, which the added thickness mostly repeats.", "note": "This is one small glass. Its step scatters from glass to glass by 0.6 to 1.2 V, depending on the layer, so only the mean of many is a prediction. A state's shares are as the DFT code divides it among the atoms, and another division would give other shares.", "zero_of_the_shifts": "The blank only adds HfO₂ to HfO₂, which should shift nothing, yet its vacuum step lies 0.26 ± 0.05 V from that of the stack with no layer, for an unknown cause. So the zero of these shifts is unsure by about that much, and those from the blank were mostly more negative than the measured ones. This layer's mean shift is negative from the blank and positive from the stack with no layer, so the calculation doesn't show which way it moves a threshold.", "threshold_shift_of_all_cells_V": {"mean": -0.124, "standard_error": 0.075, "cells": 127, "mean_from_the_stack_with_no_layer": 0.145}, "r2SCAN": {"vacuum_step_hafnia_less_silica_eV": -1.866, "slab_gap_eV": 3.797, "highest_filled_state_shares": {"Si": 0.03, "O": 0.95, "Hf": 0.0, "Ta": 0.0, "Ga": 0.01}, "lowest_empty_state_shares": {"Si": 0.01, "O": 0.33, "Hf": 0.04, "Ta": 0.63, "Ga": 0.0}, "threshold_shift_V": 0.473, "largest_force_left_eV_per_angstrom": 0.113, "dopants": {"Ga": {"effective_coordination_number": 3.46, "oxygen_bond_angstrom": 1.811, "share_of_its_oxygens_on_Si": 0.57, "share_of_its_oxygens_on_Hf": 0.0}, "Ta": {"effective_coordination_number": 4.74, "oxygen_bond_angstrom": 1.928, "share_of_its_oxygens_on_Si": 0.2, "share_of_its_oxygens_on_Hf": 0.48}}, "Si_O_Si_bridges": 43, "oxygens_on_one_Si": 10, "O_O_bonds": 0}, "structure_from_the_learned_potentials": {"cell_angstrom": [10.5, 10.5, 29.0], "elements": "Si O O O O O O O O O Si Si O Si O O O O O Si O O Si Si Si O O Si O O O O O Si Si Si Si O O O Si O Si O O Si O Si O O O O O O O Si Si O O Si O Si Si O O Si O O O O O Si Hf Hf O Hf Hf O O O Hf O Hf O O O O O O O O O O O Hf Hf O O O O O O O O O O O Hf O O O Hf O Hf Hf O Hf O O Hf O Hf Hf O O Hf O O Hf O O Hf Hf O Hf O O O Hf O Hf O O Hf Ta Ta O O O Ga Ta O O O O O O O Ta Ta O O Ta O Ga O O O O O", "tags": "01001000000011111010000110011010001111010101011010101011001001100001111011121212221222222221112211222112122112121211121212221112211121211112122111111111111111111111111111", "positions_angstrom": [[1.001, 0.464, 6.144], [0.824, 0.437, 12.777], [0.733, 9.462, 5.517], [10.414, 1.648, 5.802], [1.015, 8.975, 9.667], [9.079, 9.995, 8.481], [3.467, 5.588, 7.356], [7.79, 6.24, 5.156], [2.524, 7.428, 5.531], [0.857, 7.606, 7.469], [3.625, 1.691, 6.607], [9.263, 5.832, 5.738], [10.183, 2.652, 11.838], [0.954, 7.232, 13.6], [8.047, 2.431, 10.122], [5.296, 8.261, 12.149], [8.216, 4.314, 11.984], [1.061, 4.887, 7.705], [10.279, 0.148, 15.25], [0.24, 6.236, 8.098], [2.949, 3.075, 7.094], [9.174, 3.035, 7.835], [0.988, 7.881, 5.866], [8.155, 8.327, 11.52], [3.394, 2.78, 10.61], [4.939, 6.402, 5.208], [7.831, 2.153, 5.778], [0.675, 1.423, 11.504], [0.178, 6.501, 9.694], [4.55, 7.909, 7.288], [4.596, 1.799, 10.068], [6.599, 3.22, 7.835], [0.977, 0.293, 7.75], [2.572, 4.368, 7.968], [8.562, 2.768, 11.651], [0.134, 10.209, 9.014], [0.468, 7.798, 10.654], [7.408, 9.218, 10.389], [10.41, 6.859, 5.146], [3.504, 7.032, 10.753], [3.802, 6.824, 6.323], [7.877, 4.879, 9.442], [9.294, 2.764, 6.212], [5.865, 5.102, 11.18], [5.089, 1.95, 5.94], [4.712, 8.135, 10.625], [3.005, 3.996, 9.486], [7.906, 3.385, 8.812], [2.133, 1.863, 10.974], [3.947, 0.714, 7.841], [0.055, 5.754, 16.407], [9.305, 6.053, 7.363], [10.477, 0.747, 10.223], [6.349, 5.993, 7.318], [3.682, 3.784, 11.827], [7.416, 5.289, 10.958], [7.565, 9.588, 8.812], [6.233, 4.165, 5.381], [9.708, 8.572, 11.29], [6.339, 5.727, 5.711], [6.504, 0.295, 8.586], [4.917, 0.471, 9.129], [1.105, 10.366, 14.274], [2.498, 0.951, 5.696], [7.126, 8.416, 7.792], [6.422, 2.822, 6.248], [9.533, 4.225, 5.486], [7.802, 8.741, 13.032], [5.69, 7.308, 9.603], [7.906, 6.781, 11.282], [4.465, 9.614, 9.959], [5.906, 7.376, 8.023], [1.835, 2.766, 19.698], [5.423, 2.818, 19.759], [9.014, 9.542, 18.063], [8.873, 6.97, 23.425], [5.473, 8.104, 19.684], [1.87, 8.225, 21.841], [7.216, 4.116, 20.244], [1.873, 0.25, 22.036], [3.622, 9.637, 22.325], [5.372, 8.225, 21.843], [7.208, 5.435, 18.647], [0.125, 5.821, 23.849], [3.622, 3.014, 23.796], [8.872, 5.498, 22.039], [0.122, 8.26, 23.798], [5.371, 2.974, 21.84], [7.118, 3.013, 23.795], [7.122, 8.263, 23.8], [3.624, 0.574, 23.849], [1.807, 9.336, 18.27], [3.317, 3.767, 16.44], [8.819, 6.625, 18.024], [3.622, 4.386, 22.325], [0.122, 9.635, 22.327], [3.822, 1.588, 19.68], [3.506, 4.085, 20.109], [0.123, 3.012, 23.794], [7.121, 0.573, 23.854], [1.873, 2.975, 21.84], [7.036, 1.705, 19.462], [1.652, 4.1, 18.187], [3.623, 5.823, 23.852], [1.851, 6.52, 18.264], [8.871, 8.225, 21.843], [5.374, 0.249, 22.035], [8.758, 2.626, 19.781], [1.189, 7.239, 11.994], [5.371, 5.5, 22.036], [3.857, 6.786, 19.642], [7.122, 9.636, 22.329], [2.289, 3.132, 14.259], [1.874, 6.97, 23.423], [3.486, 5.202, 18.258], [6.692, 7.264, 15.268], [3.488, 0.106, 18.325], [8.871, 0.249, 22.04], [4.474, 8.668, 14.936], [5.373, 1.72, 23.423], [7.112, 9.309, 20.168], [8.872, 1.721, 23.425], [5.372, 6.97, 23.425], [7.121, 5.824, 23.849], [0.018, 1.605, 19.999], [0.204, 0.154, 18.62], [5.458, 4.299, 18.34], [0.123, 0.573, 23.85], [1.873, 1.722, 23.423], [0.086, 4.151, 20.178], [0.069, 6.973, 19.946], [2.017, 7.918, 19.717], [7.121, 4.386, 22.324], [0.034, 9.435, 20.213], [0.123, 4.386, 22.324], [8.05, 4.778, 15.891], [5.172, 2.575, 14.504], [7.222, 6.775, 20.12], [8.792, 8.14, 19.7], [1.875, 5.5, 22.033], [0.117, 5.52, 18.568], [3.618, 8.264, 23.795], [8.871, 2.975, 21.841], [1.698, 4.542, 15.433], [8.98, 6.572, 15.656], [5.153, 7.674, 16.384], [3.68, 9.346, 20.158], [1.916, 6.112, 14.251], [9.149, 8.391, 15.901], [6.636, 1.669, 13.95], [3.581, 2.15, 15.327], [8.841, 3.96, 18.19], [6.111, 6.97, 17.971], [9.907, 6.678, 14.022], [9.293, 1.468, 17.545], [7.902, 1.764, 15.418], [1.791, 1.35, 18.197], [1.2, 8.732, 14.182], [8.901, 3.095, 16.33], [6.034, 8.951, 13.79], [7.831, 1.781, 12.654], [7.025, 9.844, 15.547], [8.674, 10.251, 16.221], [0.012, 3.285, 15.581], [4.12, 5.389, 11.158], [4.244, 1.175, 16.85], [2.419, 0.562, 14.916], [5.699, 0.183, 13.419], [3.936, 6.313, 16.562], [4.809, 9.03, 17.83]]}, "structure_after_r2SCAN": {"cell_angstrom": [10.5, 10.5, 29.0], "elements": "Si O O O O O O O O O Si Si O Si O O O O O Si O O Si Si Si O O Si O O O O O Si Si Si Si O O O Si O Si O O Si O Si O O O O O O O Si Si O O Si O Si Si O O Si O O O O O Si Hf Hf O Hf Hf O O O Hf O Hf O O O O O O O O O O O Hf Hf O O O O O O O O O O O Hf O O O Hf O Hf Hf O Hf O O Hf O Hf Hf O O Hf O O Hf O O Hf Hf O Hf O O O Hf O Hf O O Hf Ta Ta O O O Ga Ta O O O O O O O Ta Ta O O Ta O Ga O O O O O", "tags": "01001000000011111010000110011010001111010101011010101011001001100001111011121212221222222221112211222112122112121211121212221112211121211112122111111111111111111111111111", "positions_angstrom": [[1.001, 0.464, 6.144], [0.734, 0.458, 12.803], [0.733, 9.462, 5.517], [10.414, 1.648, 5.802], [1.007, 8.983, 9.665], [9.079, 9.995, 8.481], [3.467, 5.588, 7.356], [7.79, 6.24, 5.156], [2.524, 7.428, 5.531], [0.857, 7.606, 7.469], [3.625, 1.691, 6.607], [9.263, 5.832, 5.738], [10.167, 2.681, 11.811], [0.717, 7.289, 13.582], [8.033, 2.434, 10.118], [5.213, 8.215, 12.009], [8.182, 4.337, 11.974], [1.061, 4.887, 7.705], [10.089, 0.254, 15.264], [0.24, 6.236, 8.098], [2.949, 3.075, 7.094], [9.174, 3.035, 7.835], [0.988, 7.881, 5.866], [8.105, 8.335, 11.496], [3.377, 2.752, 10.622], [4.939, 6.402, 5.208], [7.831, 2.153, 5.778], [0.646, 1.432, 11.512], [0.172, 6.499, 9.696], [4.55, 7.909, 7.288], [4.584, 1.775, 10.082], [6.599, 3.22, 7.835], [0.977, 0.293, 7.75], [2.572, 4.368, 7.968], [8.553, 2.797, 11.634], [0.128, 10.218, 9.012], [0.442, 7.81, 10.641], [7.359, 9.215, 10.368], [10.41, 6.859, 5.146], [3.415, 6.977, 10.626], [3.802, 6.824, 6.323], [7.883, 4.885, 9.439], [9.294, 2.764, 6.212], [5.819, 5.056, 11.114], [5.089, 1.95, 5.94], [4.61, 8.092, 10.508], [3.014, 3.989, 9.49], [7.906, 3.385, 8.812], [2.122, 1.837, 10.995], [3.947, 0.714, 7.841], [-0.394, 5.734, 16.146], [9.305, 6.053, 7.363], [10.466, 0.749, 10.225], [6.349, 5.993, 7.318], [3.645, 3.772, 11.832], [7.375, 5.299, 10.937], [7.565, 9.588, 8.812], [6.233, 4.165, 5.381], [9.653, 8.566, 11.238], [6.339, 5.727, 5.711], [6.504, 0.295, 8.586], [4.916, 0.464, 9.115], [0.928, 10.398, 14.314], [2.498, 0.951, 5.696], [7.126, 8.416, 7.792], [6.422, 2.822, 6.248], [9.533, 4.225, 5.486], [7.711, 8.86, 12.966], [5.663, 7.262, 9.586], [7.809, 6.784, 11.32], [4.42, 9.586, 9.879], [5.906, 7.376, 8.023], [1.47, 2.903, 19.358], [5.058, 2.913, 19.403], [8.636, 9.684, 17.817], [8.534, 7.075, 23.087], [5.13, 8.242, 19.377], [1.53, 8.329, 21.502], [6.863, 4.183, 19.919], [1.533, 0.354, 21.697], [3.282, 9.741, 21.986], [5.032, 8.329, 21.504], [6.872, 5.543, 18.358], [-0.214, 5.925, 23.51], [3.282, 3.118, 23.457], [8.533, 5.602, 21.7], [-0.217, 8.365, 23.459], [5.031, 3.078, 21.501], [6.779, 3.117, 23.456], [6.782, 8.367, 23.462], [3.284, 0.678, 23.511], [1.481, 9.458, 17.943], [3.081, 3.94, 16.197], [8.47, 6.761, 17.724], [3.283, 4.49, 21.986], [-0.217, 9.74, 21.988], [3.426, 1.708, 19.452], [3.123, 4.222, 19.74], [-0.217, 3.116, 23.455], [6.782, 0.678, 23.515], [1.533, 3.08, 21.501], [6.653, 1.79, 19.137], [1.254, 4.192, 17.735], [3.283, 5.927, 23.513], [1.51, 6.62, 17.928], [8.532, 8.329, 21.504], [5.035, 0.353, 21.696], [8.392, 2.682, 19.446], [1.144, 7.317, 12.011], [5.032, 5.604, 21.697], [3.522, 6.932, 19.306], [6.782, 9.74, 21.99], [1.935, 3.069, 14.176], [1.534, 7.074, 23.084], [3.155, 5.334, 17.923], [6.561, 7.258, 15.081], [3.155, 0.252, 18.044], [8.532, 0.353, 21.701], [4.306, 8.706, 14.584], [5.033, 1.825, 23.084], [6.774, 9.416, 19.845], [8.532, 1.825, 23.086], [5.032, 7.075, 23.086], [6.781, 5.928, 23.51], [-0.301, 1.711, 19.688], [-0.113, 0.279, 18.295], [5.125, 4.47, 18.052], [-0.217, 0.677, 23.511], [1.534, 1.826, 23.084], [-0.199, 4.266, 19.842], [-0.267, 7.094, 19.61], [1.665, 8.034, 19.368], [6.781, 4.49, 21.986], [-0.282, 9.546, 19.874], [-0.216, 4.49, 21.985], [7.619, 4.854, 15.69], [4.891, 2.612, 14.262], [6.899, 6.849, 19.863], [8.445, 8.227, 19.386], [1.535, 5.604, 21.694], [-0.239, 5.629, 18.237], [3.279, 8.368, 23.456], [8.532, 3.079, 21.502], [1.26, 4.494, 15.336], [8.558, 6.718, 15.393], [4.951, 7.839, 16.126], [3.346, 9.483, 19.824], [1.574, 6.104, 14.26], [8.865, 8.52, 15.668], [6.383, 1.776, 13.697], [3.348, 2.262, 15.195], [8.498, 4.082, 17.936], [5.895, 7.197, 17.724], [9.611, 6.826, 13.82], [8.907, 1.611, 17.355], [7.495, 1.764, 15.279], [1.467, 1.486, 17.864], [0.973, 8.764, 14.23], [8.477, 3.201, 16.081], [5.882, 9.109, 13.539], [7.813, 1.826, 12.651], [6.659, 9.85, 15.381], [8.34, 10.349, 16.011], [-0.452, 3.283, 15.247], [4.072, 5.348, 11.066], [4.102, 1.473, 16.793], [2.256, 0.55, 15.003], [5.524, 0.301, 13.026], [3.745, 6.506, 16.328], [4.475, 9.186, 17.504]]}, "run_times": ["melt and quench of 2 cells with the learned potential PET-MAD, 64 runs (170 atoms): 2,412 to 5,219 s each on 4 vCPUs (AMD EPYC, Intel Xeon).", "r²SCAN relaxation, 128 runs (170 atoms): 120 to 754 s each on 16 vCPUs (AMD EPYC, Intel Xeon).", "HSE06 single point, 4 runs (170 atoms): 473 to 785 s each on 16 vCPUs (AMD EPYC, Intel Xeon)."]}